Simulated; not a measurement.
{"formula": "Ag3F4", "space_group": "I4/mmm", "property": "band gap", "method": {"name": "HSE06, without phonons or spin–orbit coupling", "program": "dft", "known_error": "In our tests HSE06 and r²SCAN disagreed on which magnets are half-metals, as on Co₂MnSi and Co₂FeSi, and we have no test of one spin's gap against measurement."}, "notes": ["HSE06 exaggerates a metal's splitting of the spins, and can make a half-metal of one that really has no such gap, or no moments.", "The calculation keeps the crystal's symmetry, so it could miss a gap that needs orbitals or charges to order, or atoms to pair.", "The remaining notes are on the crystal's structure and ground state.", "Without a U, r²SCAN can turn an insulating oxide or halide with moments into a metal.", "r²SCAN can give a metal moments that are too large, or that the real one lacks, and can choose the wrong order."], "caution": "The crystal's structure or ground state is in some doubt; see the notes after the results.", "structure": {"cell": {"a": 4.75, "c": 9.204}, "sites": [["Ag", "2a", 0, 0, 0], ["Ag", "4d", 0, 0.5, 0.25], ["F", "4c", 0, 0.5, 0], ["F", "4e", 0, 0, 0.2601]], "relaxed_in": "r²SCAN", "starting_structure": "a calculated one from the Alexandria database"}, "values": {"band_gap_eV": 0.0, "gap_of_one_spin_eV": 2.45, "sizes_of_the_largest_moments_within_atomic_spheres_μB": {"Ag": 0.26, "F": 0.14}}, "ground_state": {"method": "r²SCAN", "program": "dft", "energy_above_hull_meV_per_atom": 61, "band_gap_eV": 0.0, "magnetic_order": "ferromagnetic", "kind_of_order_is_decided_in_this_method": false}, "notes_on_the_results": {"notes": ["It is a half-metal in HSE06: the majority spin has a gap of 2.45 eV, with the Fermi level about 0.5 eV above the gap's lower edge.", "In r²SCAN it isn't a half-metal.", "The remaining notes are on the crystal's structure and ground state.", "The crystal lies 61 meV per atom above another structure of this formula, one built by analogy with a form of ErAg₅F₈, in space group I-42d.", "The magnetic order is undecided, since the lowest states are too close to rank with confidence.", "The Ag ions lie on a symmetry axis and, by a rough count from the net moment, may have their d level partly filled, and no run started from a Jahn–Teller distortion that alternates from ion to ion. So r²SCAN could have missed a gap that needs such a distortion, or an order of the orbitals or charges."]}, "run_times": {"this_property": ["HSE06 single point with band energies, 2 runs (7 atoms, 147 k-points, bands at 9 k-points, spin-polarised): 27 to 37 s each on 16 vCPUs (Intel Xeon).", "PBEsol+U single point, 2 runs (7 atoms, 3×3×3 k-mesh, spin-polarised): 4 to 5 s each on 4 vCPUs (Intel Xeon).", "PBEsol+U search for the lowest filling of the orbitals (7 atoms, 3×3×3 k-mesh, spin-polarised, light settings): 5 s on 4 vCPUs (Intel Xeon).", "Together these used 18 vCPU-minutes."]}}